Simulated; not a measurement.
{"formula": "CaIr12B6", "space_group": "R-3m", "property": "relaxed structure and formation energy", "method": {"name": "r²SCAN", "program": "our DFT code", "known_error": "On alloys and other crystals with few anions or none in our tests, it missed measured formation enthalpies by 0.05 eV per atom and volumes by 1.5% on average. Its competing phases and elements may have used any of our builds. Put on one zero, their energies agreed within 0.13 meV per atom in nine of ten, but about one magnetic run in fifty ended in another state."}, "notes": ["A learned potential took the relaxation's first steps, and DFT finished it. No distortion of lower symmetry was looked for, except any that an order of spins or orbitals brings, so the crystal may be unstable against one.", "The values with spin–orbit coupling rest on a further run, with no atom moved. All the others leave it out. In our tests on six compounds, our DFT code and VASP differed by 0.01 eV per atom on average in the coupling's effect on the formation energy.", "The hull is built from a list of measured and predicted phases of these elements, in the same method. Most of those were relaxed by a learned potential and then loosely by DFT, which in a few left the potential's cell as it was.", "In our tests the cohesive energies of 22 transition metals missed by 0.4 eV per atom on average, and a compound carries its elements' errors in proportion.", "The states at the Fermi level are averaged over about 0.1 eV.", "A label such as Ir1 counts that element's sites, in the structure's order.", "The formation energy is relative to fcc Ca, fcc Ir and α-rhombohedral B.", "Our list of phases has no other structure of this formula, so none was compared."], "structure": {"cell": {"a": 10.211, "c": 8.154}, "sites": [["Ca", "3a", 0, 0, 0], ["Ir", "18g", 0.3648, 0, 0.5], ["Ir", "18h", 0.0878, 0.9122, 0.3598], ["B", "18h", 0.1459, 0.8541, 0.6247]], "relaxed_in": "r²SCAN", "before_relaxation": {"source": "a calculated one from the Alexandria database", "space_group": "R-3m", "cell": {"a": 10.289, "c": 8.21}, "sites": [["Ca", "3a", 0, 0, 0], ["Ir", "18g", 0.3652, 0, 0.5], ["Ir", "18h", 0.0877, 0.9123, 0.36], ["B", "18h", 0.1461, 0.8539, 0.6231]]}}, "values": {"formation_energy_eV_per_atom": -0.26, "energy_above_hull_meV_per_atom": 77, "cohesive_energy_eV_per_atom": 6.82, "band_gap_eV": 0.0, "states_at_fermi_level_per_eV_per_atom": 0.67, "unenhanced_sommerfeld_coefficient_mJ_per_K2_per_mol_of_atoms": 1.57, "density_g_per_cm3": 16.32, "volume_Å3_per_atom": 12.92, "magnetic_order": "none", "formation_energy_with_spin_orbit_eV_per_atom": -0.243, "band_gap_with_spin_orbit_eV": 0.0, "states_at_fermi_level_with_spin_orbit_per_eV_per_atom": 0.65, "dimensions_of_bonding": 3, "is_polar": false, "nearest_neighbours_Å": {"Ir–B": 2.22, "Ca–Ir": 3.32}, "neighbours": {"Ca": "18 Ir (6 at 3.32 and 12 at 3.53 Å) and 6 B at 3.33 Å", "Ir1": "4 B at 2.22 Å, 7 Ir at 2.68 to 2.77 Å and 2 Ca at 3.53 Å", "Ir2": "3 B (2 at 2.25 and 1 at 2.39 Å), 9 Ir at 2.68 to 2.82 Å and 1 Ca at 3.32 Å [1 more B at 3.13 Å]", "B": "7 Ir (4 at 2.22, 2 at 2.25 and 1 at 2.39 Å) and 1 Ca at 3.33 Å"}, "lowest_mixture_of_other_formulas": [{"formula": "Ir2B", "space_group": "P2_1/m", "share_of_atoms": 0.632, "formation_energy_eV_per_atom": -0.202, "structure_is_from": "our own calculations"}, {"formula": "Ca3Ir8B6", "space_group": "Fmmm", "share_of_atoms": 0.298, "formation_energy_eV_per_atom": -0.702, "structure_is_by_analogy": true}, {"formula": "Ir", "share_of_atoms": 0.07}], "energy_above_that_mixture_meV_per_atom": 77}, "notes_on_the_results": {"notes": ["No lower state came from starting with parallel or opposed spins."]}, "run_times": {"relaxation_and_ground_state": ["The learned potential PET-MAD, first guess at the structure, which DFT may not use (19 atoms): 7 s on 4 vCPUs (Intel Xeon).", "Our DFT code, r²SCAN single point, 3 runs (19 atoms): from 12 s (175 k-points, light settings) to 38 s (54 k-points, spin-polarised) on 4 vCPUs (Intel Xeon), summing to 63 s.", "Our DFT code, r²SCAN single point, 9 runs: from 6 s (19 atoms, 350 k-points) to 39 s (19 atoms, 175 k-points, spin-polarised, light settings) on 16 vCPUs, summing to 2.8 min.", "Our DFT code, r²SCAN relaxation (19 atoms, 160 k-points, 6 steps): 12 s on 16 vCPUs (Intel Xeon).", "Our DFT code, r²SCAN single point with band energies (19 atoms, 176 k-points, bands at 116 k-points): 20 s on 16 vCPUs (Intel Xeon).", "Our DFT code, r²SCAN single point with density of states (19 atoms, 100 k-points, 800-point k-mesh for the density of states): 12 s on 16 vCPUs (Intel Xeon).", "Our DFT code, r²SCAN+SOC single point with density of states (19 atoms, 100 k-points, 800-point k-mesh for the density of states): 60 s on 16 vCPUs (Intel Xeon).", "Together these used 78 vCPU-minutes."]}}